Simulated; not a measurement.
{"formula": "LaTcO4Cl", "space_group": "C2/m", "property": "magnetic ground state among collinear orders", "method": {"name": "r²SCAN", "program": "dft", "known_error": "On insulators without a U in our tests, it told rightly whether a magnet has a net moment or is an antiferromagnet in 124 of 135, missed measured ordered moments by 0.4 μB on average, and gave an order to 9 of 22 that really have none. Its competing phases and elements may have used any of our builds. Put on one zero, their energies agreed within 0.13 meV per atom in nine of ten, but about one magnetic run in fifty ended in another state."}, "notes": ["The moments are spins alone, and a site's is that within a sphere whose radius is about 0.4 of its atom's shortest bond. That holds only a third to three quarters of a 4d or 5d ion's spin.", "A label such as O3 counts that element's sites, in the structure's order."], "caution": "Some of these results are doubtful; see the notes after them.", "values": {"magnetic_order": "antiferromagnetic", "kind_of_order_is_decided_in_this_method": false, "net_moment_μB_per_formula_unit": 0.0, "site_moments_μB": {"Tc": [0.4, -0.4], "O3": [0.09, -0.09]}, "list_of_orders": [{"order": "the ground state's order (spins opposed in none of the Tc–Tc pairs at 4.25 Å, all at 4.67 Å and all at 5.11 Å)", "energy_meV_per_magnetic_atom": -0.5}, {"order": "parallel spins", "energy_meV_per_magnetic_atom": 0}, {"order": "spins opposed in all of the Tc–Tc pairs at 4.25 Å, all at 4.67 Å and none at 5.11 Å", "energy_meV_per_magnetic_atom": 0.2}, {"order": "spins opposed in none of the Tc–Tc pairs at 4.25 Å, all at 4.67 Å and half at 5.11 Å", "energy_meV_per_magnetic_atom": 0.2}]}, "structure": {"cell": {"a": 10.651, "b": 7.426, "c": 7.036, "beta": 103.69}, "sites": [["La", "4i", 0.2195, 0, 0.1104], ["Tc", "4i", 0.3678, 0, 0.7215], ["O", "4i", 0.2828, 0, 0.4807], ["O", "4i", 0.466, 0, 0.2234], ["O", "8j", 0.1901, 0.3234, 0.1431], ["Cl", "4i", 0.0173, 0, 0.7616]], "relaxed_in": "r²SCAN", "starting_structure": "a calculated one from the Alexandria database"}, "ground_state": {"method": "r²SCAN", "program": "dft", "energy_above_hull_meV_per_atom": 29}, "notes_on_the_results": {"notes": ["By their coarse meshes of k-points, the list's energies can be several meV off.", "The magnetic order is undecided, since the lowest states are too close to rank with confidence. One of them has a net moment of 1.0 μB per formula unit, and the values are for another. Spins are parallel out to 4.25 Å, and opposed in all of the Tc–Tc pairs at 4.67 Å and in all at 5.11 Å. The spins form (001) layers 3.0 to 3.8 Å apart, two up and two down.", "This is the lowest state found from 13 collinear starts. The list's distances and energies, per Tc, are from rougher runs with fewer k-points, on the structure relaxed from parallel spins. With the full k-points, and relaxed only where that promised a gain, this state lies 0.5 meV per Tc below parallel spins. Relaxing this order promised next to no gain, so its structure is the one to which the parallel start relaxed. The gap depends on the order: in r²SCAN and on the same k-points, another state, with a net moment of 1.0 μB per formula unit, has a gap that is 0.17 eV narrower. The list leaves out further states, from +0.5 up.", "Without a U, the gap in r²SCAN of a compound with moments on an open d shell can be several times too narrow."]}}